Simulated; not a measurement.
{"formula": "Ba2LaNb0.25Bi0.75O6", "space_group": "C2/m", "property": "random alloy", "of": {"alloy": "Ba2LaNb1-xBixO6", "x": 0.75}, "method": {"name": "r²SCAN on a special quasirandom cell of 120 atoms, at 0 K and without the entropy of mixing; the gap is HSE06's without spin–orbit coupling, self-consistent on one k-point, plus what a dense mesh adds in the end members, and with degenerate band edges averaged", "program": "The DFT code, and icet 4.0 for the arrangement", "known_error": "In our tests on 25 oxides of early transition metals to which it gave 2 to 4 eV, HSE06 missed the measured gap, mostly an edge of absorption, by 0.4 eV on average, and was usually too wide."}, "notes": ["In our tests two codes' mixing energies differed by up to 1.3 meV per atom, which here would be 0.07 eV in the interaction parameter.", "The cell holds only 3 Nb atoms, so it is a rough stand-in for a random alloy.", "The distances are means over each shared site's 6 nearest atoms.", "Coordinates of k are in the reciprocal axes of the conventional cell."], "caution": "Some of these results are doubtful; see the notes after them.", "values": {"band_gap_eV": 3.7, "band_gap_with_spin_orbit_eV": 3.73, "gap_type": null, "bowing_at_this_x_eV": null, "end_members_gaps_in_this_structure_eV": {"Ba2LaNbO6": 4.58, "Ba2LaBiO6": 3.5}, "mixing_energy_meV_per_atom": 0.7, "interaction_parameter_eV_per_shared_site": 0.04, "formation_energy_eV_per_atom": -2.773, "density_g_per_cm3": 6.8, "volume_Å3_per_atom": 16.83, "volume_above_vegards_law_percent": 0.0, "mean_nearest_neighbour_distances_Å": {"Nb–O": 2.01, "Bi–O": 2.11}}, "structure": {"cell": {"a": 10.691, "b": 6.185, "c": 6.226, "beta": 125.17}, "sites": [["Ba", "4i", 0.2482, 0, 0.7421], ["La", "2a", 0, 0, 0], [{"Nb": 0.25, "Bi": 0.75}, "2d", 0, 0.5, 0.5], ["O", "4i", 0.2675, 0, 0.1953], ["O", "8j", 0.0391, 0.2641, 0.3078]], "relaxed_in": "r²SCAN", "starting_structure": "one between the relaxed Ba2LaNbO6 and Ba2LaBiO6, both begun in the structure of Ba2LaNbO6, which is a measured one from the Crystallography Open Database"}, "ground_state": {"method": "r²SCAN", "program": "dft", "energy_above_hull_meV_per_atom": 1}, "notes_on_the_results": {"notes": ["The valence top has only 30% of its weight near k = (0.68, 0.3, −0.59), unlike an end member's, so the gap counts as neither direct nor indirect. It may be narrower in a larger cell.", "The gap with spin–orbit coupling is HSE06's, plus the 0.03 eV that the coupling adds to r²SCAN's gap in this cell.", "The bowing has no value, since a band edge is unlike the end members'. Taken as they stand, the gaps would give 1.08 eV.", "That figure is of the gap from near k = (0.68, 0.3, −0.59) to zone-boundary point k = (1, 0, 0), which is 4.58 eV in Ba2LaNbO6 and 3.68 in Ba2LaBiO6.", "The structure is the supercell's average, in Ba2LaNbO6's symmetry, and the atoms lie up to 0.25 Å from its sites. A learned potential took the relaxation's first steps, and DFT finished it.", "The formation energy is relative to bcc Ba, double hcp La, rhombohedral Bi, bcc Nb and O₂ molecules."]}, "run_times": {"this_property": ["r²SCAN single point, 3 runs (10 atoms): from 14 s (60 k-points, spin-polarised) to 17 s (6×6×6 k-mesh) on 4 vCPUs (AMD EPYC), summing to 46 s.", "r²SCAN relaxation, 2 runs (10 atoms): 10 s (48 k-points, 5 steps) and 14 s (60 k-points, 4 steps) on 4 vCPUs (AMD EPYC).", "r²SCAN single point with band energies (10 atoms, 60 k-points, bands at 135 k-points): 6 s on 16 vCPUs (AMD EPYC).", "r²SCAN single point with band energies, 2 runs (10 atoms, 60 k-points): 10 s (bands at 49 k-points) and 10 s (bands at 45 k-points) on 4 vCPUs (AMD EPYC).", "The learned potential PET-MAD, first guess at the structure, which DFT may not use (10 atoms): 12 s on 4 vCPUs (AMD EPYC).", "r²SCAN single point, 4 runs (10 atoms): from 13 s (60 k-points, spin-polarised) to 36 s (6×6×6 k-mesh) on 4 vCPUs (Intel Xeon), summing to 76 s.", "r²SCAN relaxation (10 atoms, 60 k-points, 5 steps): 15 s on 4 vCPUs (Intel Xeon).", "r²SCAN relaxation (120 atoms, 2×2×2 k-mesh, 8 steps): 5.3 min on 16 vCPUs (Intel Xeon).", "r²SCAN single point with band energies, 5 runs (10 atoms): from 7 s (12 k-points, bands at 8 k-points) to 42 s (60 k-points, bands at 116 k-points) on 4 vCPUs (Intel Xeon), summing to 80 s.", "r²SCAN single point with band energies (120 atoms, 1 k-point, bands at 13 k-points): 2.4 min on 16 vCPUs (Intel Xeon).", "The learned potential PET-MAD, relaxations of the shaken end members, with the choice of their supercell (120 atoms): 65 s on 4 vCPUs (Intel Xeon).", "HSE06 single point with band energies, 4 runs (10 atoms, bands at 8 k-points): from 13 s (60 k-points) to 50 s (12 k-points) on 16 vCPUs (Intel Xeon), summing to 1.7 min.", "icet and the learned potential PET-MAD, search for a special quasirandom structure, and its relaxation to start DFT from (120 atoms): 36 s on 4 vCPUs (Intel Xeon).", "r²SCAN+SOC single point with band energies, 2 runs (10 atoms, 12 k-points, bands at 8 k-points): 18 s each on 4 vCPUs (Intel Xeon).", "r²SCAN+SOC single point with band energies (120 atoms, 1 k-point, bands at 2 k-points): 5.3 min on 16 vCPUs (Intel Xeon).", "HSE06 single point with unfolded bands (120 atoms, 1 k-point, bands at 8 k-points): 2.8 h on 16 vCPUs (Intel Xeon).", "Together these used 48 vCPU-hours.", "Its runs, timed or not, include those on its pure end members."]}}